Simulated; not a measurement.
{"formula": "C28H26CuN4O10", "space_group": "P-1", "property": "relaxed structure and formation energy", "method": {"name": "r²SCAN+rVV10", "program": "dft", "known_error": "On molecular and organic crystals with hydrogen in our tests, none with a Hubbard U, it put 14 formation energies 0.1 eV per atom below their measured enthalpies, and made volumes 5% too small, on average. Its competing phases and elements may have used any of our builds. Put on one zero, their energies agreed within 0.13 meV per atom in nine of ten, but about one magnetic run in fifty ended in another state."}, "notes": ["The hull is built from a list of measured and predicted phases of these elements, in the same method. Most of those were relaxed by a learned potential and then loosely by DFT, which in a few left the potential's cell as it was.", "In our tests the cohesive energies of 22 transition metals missed by 0.4 eV per atom on average, and a compound carries its elements' errors in proportion.", "The formation energy leaves out zero-point energy, which matters with so much hydrogen, and in our tests those of compounds rich in N–H bonds lay 0.06 to 0.19 eV per atom below their measured enthalpies.", "The cohesive energy is relative to free atoms, and not to free molecules.", "An organic compound can lie far above the hull and still keep, since its bonds change only over high barriers.", "The groups are judged by their atoms' distances, and leave out bonds to metals.", "A label such as N1 counts that element's sites, in the structure's order.", "The formation energy is relative to N₂ molecules, H₂ molecules, fcc Cu, graphite and O₂ molecules.", "Our list of phases has no other structure of this formula, so none was compared.", "r²SCAN binds monovalent Cu in oxides too weakly against divalent Cu and the metal, by about 0.1 eV for each Cu atom in our test against measurement. So it makes Cu₂O unstable against CuO and Cu, though the real one is stable.", "Without a U, the gap in r²SCAN+rVV10 of a compound with moments on an open d shell can be several times too narrow.", "r²SCAN+rVV10 can choose the wrong magnetic order, or give one to a crystal that really has none."], "caution": "Some of these results are doubtful; see the notes after them.", "structure": {"cell": {"a": 7.778, "b": 9.39, "c": 9.803, "alpha": 75.39, "beta": 74.12, "gamma": 86.97}, "sites": [["N", "2i", -0.0002, 0.9147, 0.2057], ["N", "2i", 0.3223, 0.8651, 0.5682], ["H", "2i", -0.0154, 0.5153, 0.1848], ["H", "2i", 0.004, 0.7496, 0.6059], ["H", "2i", 0.1901, 0.6453, 0.2715], ["H", "2i", 0.2573, 0.2905, 0.4808], ["H", "2i", 0.2521, 0.18, 0.74], ["H", "2i", 0.2521, 0.9994, 0.169], ["H", "2i", 0.225, 0.803, 0.6493], ["H", "2i", 0.2465, 0.8365, 0.9013], ["H", "2i", 0.3334, 0.4759, 0.7424], ["H", "2i", 0.3936, 0.9586, 0.847], ["H", "2i", 0.4038, 0.2198, 0.0602], ["H", "2i", 0.4228, 0.9044, 0.5988], ["H", "2i", 0.3941, 0.6523, 0.85], ["Cu", "1a", 0, 0, 0], ["C", "2i", 0.0047, 0.7965, 0.4929], ["C", "2i", 0.0509, 0.2688, 0.0855], ["C", "2i", 0.121, 0.4797, 0.1776], ["C", "2i", 0.1401, 0.1653, 0.699], ["C", "2i", 0.1416, 0.2269, 0.5545], ["C", "2i", 0.1415, 0.9365, 0.2505], ["C", "2i", 0.1495, 0.8803, 0.3939], ["C", "2i", 0.1806, 0.3578, 0.1202], ["C", "2i", 0.2338, 0.5514, 0.2264], ["C", "2i", 0.3113, 0.9186, 0.432], ["C", "2i", 0.3562, 0.3115, 0.108], ["C", "2i", 0.4079, 0.5007, 0.2196], ["C", "2i", 0.4689, 0.3822, 0.1587], ["C", "2i", 0.4702, 0.4303, 0.724], ["O", "2i", 0.1164, 0.1866, -0.0001], ["O", "2i", 0.112, 0.723, 0.8518], ["O", "2i", 0.2995, 0.9114, 0.9322], ["O", "2i", 0.4278, 0.0026, 0.3374], ["O", "2i", 0.4895, 0.6675, 0.3392]], "relaxed_in": "r²SCAN+rVV10", "before_relaxation": {"source": "a measured one from the Crystallography Open Database", "space_group": "P-1", "cell": {"a": 7.817, "b": 9.654, "c": 9.836, "alpha": 77.05, "beta": 74.04, "gamma": 87.29}, "sites": [["N", "2i", 0.0006, 0.9125, 0.2047], ["N", "2i", 0.3221, 0.8675, 0.5651], ["H", "2i", 0.0013, 0.503, 0.1871], ["H", "2i", 0.0085, 0.7587, 0.5835], ["H", "2i", 0.1925, 0.6268, 0.2612], ["H", "2i", 0.2335, 0.2823, 0.498], ["H", "2i", 0.2344, 0.1828, 0.7335], ["H", "2i", 0.2365, 0.9883, 0.1864], ["H", "2i", 0.241, 0.815, 0.629], ["H", "2i", 0.261, 0.848, 0.901], ["H", "2i", 0.349, 0.465, 0.748], ["H", "2i", 0.377, 0.956, 0.861], ["H", "2i", 0.391, 0.2305, 0.071], ["H", "2i", 0.409, 0.898, 0.592], ["H", "2i", 0.4189, 0.6478, 0.8506], ["Cu", "1a", 0, 0, 0], ["C", "2i", 0.0071, 0.7971, 0.4883], ["C", "2i", 0.0454, 0.2624, 0.092], ["C", "2i", 0.1173, 0.4724, 0.1803], ["C", "2i", 0.1367, 0.1673, 0.7018], ["C", "2i", 0.1373, 0.2268, 0.5602], ["C", "2i", 0.1409, 0.9342, 0.2514], ["C", "2i", 0.1497, 0.8796, 0.3922], ["C", "2i", 0.1759, 0.3519, 0.1249], ["C", "2i", 0.2313, 0.5463, 0.225], ["C", "2i", 0.3106, 0.9187, 0.431], ["C", "2i", 0.3505, 0.3085, 0.1111], ["C", "2i", 0.4048, 0.4993, 0.2155], ["C", "2i", 0.4646, 0.3819, 0.1574], ["C", "2i", 0.4711, 0.4273, 0.7333], ["O", "2i", 0.1116, 0.1779, 0.0099], ["O", "2i", 0.1163, 0.7263, 0.8477], ["O", "2i", 0.2981, 0.9171, 0.929], ["O", "2i", 0.4248, 0.0003, 0.3393], ["O", "2i", 0.4907, 0.6697, 0.327]]}}, "values": {"formation_energy_eV_per_atom": -0.323, "energy_above_hull_meV_per_atom": 201, "cohesive_energy_eV_per_atom": 5.08, "band_gap_eV": 1.73, "gap_is_direct": true, "least_direct_gap_eV": 1.73, "density_g_per_cm3": 1.6, "volume_Å3_per_atom": 9.66, "magnetic_order": "ferromagnetic", "kind_of_order_is_decided_in_this_method": false, "net_moment_μB_per_formula_unit": 1.0, "covalent_groups_of_non_metals_per_formula_unit": {"C6H6N2O": 2, "C8H5O3": 2, "H2O": 2}, "dimensions_of_bonding": 0, "is_polar": false, "nearest_neighbours_Å": {"H–O": 0.97, "N–H": 1.01, "H–C": 1.08, "C–O": 1.22, "N–C": 1.33, "C–C": 1.38, "N–Cu": 1.97}, "neighbours": {"N1": "2 C at 1.34 Å (120° apart) and 1 Cu at 1.97 Å", "N2": "2 H at 1.01 and 1.03 Å (117° apart) and 1 C at 1.33 Å", "H1, H2, H3, H4, H5, H6, H9, H11 and H13": "1 C at 1.08 to 1.11 Å", "H7 and H12": "1 N at 1.01 to 1.03 Å, facing 1 O at 1.81 to 1.91 Å (N–H···O 151 to 170°)", "H8 and H10": "1 O at 0.97 to 0.98 Å, facing 1 O at 1.77 to 1.92 Å (O–H···O 163 to 168°)", "Cu": "2 N at 1.97 Å and 4 O (2 at 2.01 and 2 at 2.41 Å) [CuN₂O₄ octahedron, uneven bonds, angles 86 to 94°]", "C1, C3, C5, C9, C11 and C13": "1 H at 1.08 Å and 2 C at 1.38 to 1.40 Å (C–C–C 119 to 120°)", "C2": "2 O at 1.26 and 1.27 Å (126° apart) and 1 C at 1.50 Å", "C4 and C6": "1 H at 1.08 Å, 1 N at 1.34 Å and 1 C at 1.39 Å (N–C–C 122°)", "C7, C8 and C12": "3 C at 1.39 to 1.50 Å", "C10": "1 O at 1.25 Å, 1 N at 1.33 Å (O–C–N 122°) and 1 C at 1.49 Å", "C14": "1 H at 1.11 Å, 1 O at 1.22 Å and 1 C at 1.47 Å (O–C–C 125°)", "O1": "1 C at 1.27 Å and 1 Cu at 2.01 Å (C–O–Cu 125°)", "O2, O4 and O5": "1 C at 1.22 to 1.26 Å", "O3": "2 H at 0.97 and 0.98 Å (105° apart) and 1 Cu at 2.41 Å"}, "lowest_mixture_of_other_formulas": [{"formula": "C", "share_of_atoms": 0.384}, {"formula": "(NH4)2CO3·H2O", "space_group": "Pnma", "share_of_atoms": 0.37, "formation_energy_eV_per_atom": -0.855, "structure_is_from": "OQMD"}, {"formula": "H2O", "space_group": "R-3", "share_of_atoms": 0.13, "formation_energy_eV_per_atom": -1.067, "structure_is_from": "the Materials Project"}, {"formula": "NH3·H2O", "space_group": "Pbca", "share_of_atoms": 0.101, "formation_energy_eV_per_atom": -0.675}, {"formula": "Cu", "share_of_atoms": 0.015}], "energy_above_that_mixture_meV_per_atom": 201}, "measured": ["Measured at 100 K: a = 7.817 Å, b = 9.654 Å, c = 9.836 Å, α = 77.05°, β = 74.04° and γ = 87.29° (Acta Crystallographica E, 2012; COD 2235703). The relaxed volume is 4.2% smaller. In the measured cell, the relaxed fractional coordinates put every atom but H within 0.12 Å of its measured place, and every H within 0.23 Å. A measured place of H is often rough, above all where it was found with X-rays, which hardly see H and put it too near the atom that it is bonded to."], "notes_on_the_results": {"notes": ["DFT reaches this structure both by itself and after a learned potential has taken the relaxation's first steps. No distortion of lower symmetry was looked for, except any that an order of spins or orbitals brings, so the crystal may be unstable against one.", "The strongest bonds, judged by their lengths, form separate CuC₂₈O₁₀N₄H₂₆ groups, and the shortest contact between those is H–O at 1.81 Å. Between atoms other than H it is N–O at 2.83 Å.", "The magnetic order is undecided, since the lowest states are too close to rank with confidence. The spins lie 7.8 Å or more apart and hardly couple, so they would be paramagnetic at all but the lowest temperatures.", "The band gap is direct, at Γ. Both edges of the gap belong to the minority spin. The conduction bands are as low at the zone-boundary point k = (0, 0, 0.5), to within 0.01 eV. Here k is in the reciprocal axes of the conventional cell."]}, "run_times": {"relaxation_and_ground_state": ["The learned potential PET-MAD, first guess at the structure, which DFT may not use (69 atoms): 57 s on 4 vCPUs (AMD EPYC).", "r²SCAN+rVV10 single point, 18 runs: from 7 s (69 atoms, 12 k-points, spin-polarised, light settings) to 49 s (138 atoms, 6 k-points, spin-polarised, light settings) on 16 vCPUs, summing to 7.3 min.", "r²SCAN+rVV10 relaxation, 6 runs (spin-polarised): from 32 s (69 atoms, 18 k-points, 2 steps) to 2.6 min (69 atoms, 12 k-points, 13 steps) on 16 vCPUs (Intel Xeon), summing to 10 min.", "r²SCAN+rVV10 single point with band energies, 2 runs (69 atoms, 72 k-points, spin-polarised): 2.0 min (bands at 79 k-points) and 3.4 min (bands at 52 k-points) on 16 vCPUs (Intel Xeon).", "Together these used 6.2 vCPU-hours."]}}